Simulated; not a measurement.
{"formula": "Hg3AsS4Br", "space_group": "P6_3mc", "property": "relaxed structure and ground state", "method": {"name": "SCAN", "program": "VASP 6.6.1", "in_general": "The crystal is relaxed with density functional theory in VASP, a plane-wave PAW code, using SCAN, a meta-GGA functional, with spin. DFT starts from a learned potential's guess (PET-MAD or PET-OMat) where that lies near the starting structure, and from the starting structure too where the guess goes far. A few collinear magnetic orders are tried wherever a moment survives, and the relaxation keeps the starting symmetry unless such an order lowers it. All this is at 0 K, for perfectly ordered crystals, without zero-point energy, spin–orbit coupling, a Hubbard U or long-range dispersion forces. VASP gives the energies, forces and stresses, and our own optimiser moves the atoms and the cell, with the stress corrected for the finite cutoff."}, "structure": {"cell": {"a": 7.466, "c": 9.574}, "sites": [["Hg", "6c", 0.4957, 0.5043, 0], ["As", "2a", 0, 0, 0.0147], ["S", "2b", "1/3", "2/3", 0.1332], ["S", "6c", 0.1495, 0.8505, 0.3877], ["Br", "2b", "1/3", "2/3", 0.7187]], "relaxed_in": "SCAN", "starting_structure": "a measured one from the Crystallography Open Database", "before_relaxation": {"space_group": "P6_3mc", "cell": {"a": 7.43, "c": 9.364}, "sites": [["Hg", "6c", 0.4954, 0.5046, 0], ["As", "2a", 0, 0, 0.018], ["S", "2b", "1/3", "2/3", 0.137], ["S", "6c", 0.1488, 0.8512, 0.3852], ["Br", "2b", "1/3", "2/3", 0.7216]]}}, "values": {"volume_Å3_per_atom": 25.68, "density_g_per_cm3": 6.36, "formation_energy_eV_per_atom": -0.256, "band_gap_eV": 1.79, "least_direct_gap_eV": 1.98, "magnetic_order": "none"}, "measured": ["Measured at an unlisted temperature: a = 7.430 Å and c = 9.364 Å (Inorganic Chemistry, 2000; COD 4321634). The relaxed volume is 3.2% larger. In the measured cell, the relaxed fractional coordinates put every atom within 0.04 Å of its measured place."], "notes_on_the_results": {"notes": ["Relaxed Hg₃AsS₄Br: space group P6_3mc, 18 atoms in the primitive cell, 25.68 Å³ per atom, 6.36 g/cm³", "Neighbours: Hg has 3 S (1 at 2.46 and 2 at 2.54 Å) and 2 Br at 3.04 and 3.42 Å. As has 3 S at 2.28 Å [AsS₃ trigonal pyramid]. S1 has 3 Hg at 2.46 Å. S2 has 1 As at 2.28 Å and 2 Hg at 2.54 Å. Br has 6 Hg (3 at 3.04 and 3 at 3.42 Å). The shortest Hg–Hg distance is 3.64 Å and Hg–As 3.74 Å.", "Formation energy: −0.256 eV per atom, from simple cubic Hg (space group Pm-3m; SCAN puts this form 1 meV per atom lower than α-Hg), grey As (space group R-3m), orthorhombic S₈ (space group Fddd) and solid Br₂ (space group Cmce).", "Magnetism: no moments survive from a start with parallel spins.", "Band gap (SCAN): 1.79 eV, indirect, from a point near k = (0.22, 0.2, 0) to a point near k = (0, 0, 0.2). The least direct gap is 1.98 eV, at a point near k = (0, 0, 0.2). Here k is in the reciprocal axes of the conventional cell."]}, "run_times": {"this_calculation": ["The learned potential PET-MAD, first guess at the structure, which DFT may not use (18 atoms): 10 s on 4 vCPUs (AMD EPYC).", "VASP, SCAN single point (18 atoms, 18 k-points, spin-polarised, light settings): 11 min on 4 vCPUs (AMD EPYC).", "The learned potential PET-OMat, finite-difference Hessian to precondition DFT's relaxation, 2 runs (18 atoms): 9 to 10 s each on 4 vCPUs (AMD EPYC).", "VASP, SCAN relaxation, 2 runs (18 atoms): 6.9 min (48 k-points, 3 steps) and 9.5 min (18 k-points, 5 steps) on 16 vCPUs (AMD EPYC).", "VASP, SCAN single point with band energies (18 atoms, 3×3×3 k-mesh, bands at 69 k-points): 14 min on 16 vCPUs (AMD EPYC).", "Together these used 9.0 vCPU-hours."]}}